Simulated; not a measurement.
{"formula": "Li2BeSiO4", "space_group": "Pc", "property": "quasiparticle band gap", "method": {"name": "G₀W₀ from r²SCAN, without phonons or spin–orbit coupling", "program": "dft", "known_error": "In our tests on 11 crystals to which it gave over 7 eV, G₀W₀ from r²SCAN missed the measured band gap by 0.45 eV on average and by up to 0.9, and was too wide in all five oxides and too narrow in three of four fluorides."}, "notes": ["Excitons absorb light below this gap: by some tens of meV in a covalent semiconductor, by up to several tenths of an eV in an oxide, and by 1 to 4 eV where molecular ions or separate groups, such as NO₂⁻ or VO₄³⁻, hold them.", "The DFT code gives the quasiparticle levels, and our own scripts extrapolate them in plane waves and k-points and interpolate them onto a denser mesh of k-points.", "Coordinates of k are in the reciprocal axes of the conventional cell."], "caution": "Some of these results are doubtful; see the notes after them.", "values": {"band_gap_eV": 9.79, "gap_type": "indirect", "valence_top_at": "zone-boundary point k = (0.5, 0, −1)", "conduction_bottom_at": "Γ", "least_direct_gap_eV": 10.08, "least_direct_gap_at": "Γ", "numerical_error_eV": 0.09, "quasiparticle_weight_at_valence_top": 0.82, "quasiparticle_weight_at_conduction_bottom": 0.87, "gap_between_the_same_states_in_r²SCAN_eV": 6.92, "gap_between_the_same_states_with_bare_exchange_eV": 16.9}, "structure": {"cell": {"a": 4.691, "b": 4.933, "c": 7.675, "beta": 127.68}, "sites": [["Li", "2a", 0, 0.1649, 0], ["Li", "2a", 0.2525, 0.3243, 0.7523], ["Be", "2a", 0.5118, 0.1792, 0.5012], ["Si", "2a", 0.7609, 0.3209, 0.2501], ["O", "2a", 0.1371, 0.3006, 0.2805], ["O", "2a", 0.4536, 0.1423, 0.0341], ["O", "2a", 0.6398, 0.361, 0.7197], ["O", "2a", 0.8272, 0.1995, 0.4697]], "relaxed_in": "r²SCAN", "starting_structure": "a calculated one from the Materials Project"}, "ground_state": {"method": "r²SCAN", "program": "dft", "energy_above_hull_meV_per_atom": 0, "band_gap_eV": 6.92, "magnetic_order": "none"}, "notes_on_the_results": {"notes": ["Those differ slightly, which adds to the error of any difference between the runs, and can by itself fail a check.", "On 32 k-points, with the screening and the empty bands cut off at 100 eV, G₀W₀'s gap is an unconverged 9.17 eV. Extrapolating the mesh, from 16 and 32 points, changes that by −0.01 eV. Extrapolating the basis, by runs with harder PAW files and cutoffs of up to 260 eV on a coarser mesh, and by a remainder that is fitted to higher cutoffs in small cells, changes it by +0.63 eV. The numerical error is about ±0.09 eV, mostly from the basis.", "Leaving out phonons usually makes so wide a gap wider than the real one, but G₀W₀ itself can fall short here, and the two errors then partly cancel: against measured gaps with the phonons' narrowing removed, G₀W₀ from r²SCAN was 0.3 eV too narrow in MgO and 0.9 in LiF."]}, "run_times": {"this_property": ["G₀W₀@r²SCAN quasiparticle energies with their ground state, 3 runs (16 atoms, 355 bands, 100 eV screening cutoff): from 9 s (4 k-points) to 73 s (32 k-points) on 4 vCPUs (Intel Xeon), summing to 2.0 min.", "G₀W₀@r²SCAN quasiparticle energies with their ground state, 3 runs (16 atoms, 4 k-points): from 65 s (381 bands, 105 eV screening cutoff) to 18 min (1,376 bands, 260 eV screening cutoff) on 4 vCPUs (Intel Xeon), summing to 21 min.", "r²SCAN single point with band energies (16 atoms, 72 k-points, bands at 9 k-points): 11 s on 4 vCPUs (Intel Xeon).", "Together these used 95 vCPU-minutes."]}}